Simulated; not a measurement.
{"formula": "NaAg2CeBr6", "space_group": "R3", "property": "effective masses", "method": {"name": "r²SCAN+U without spin–orbit coupling or phonons, as the bare bands' conductivity masses, averaged over each edge's carriers at 300 K", "program": "The DFT code and BoltzTraP2 26.3.1"}, "notes": ["A carrier's mass is the harmonic mean over directions.", "The distance to the next band is the least at one k-point, among the states within 0.1 eV of the edge.", "A density-of-states mass is that of one band with both spins which would hold as many carriers.", "The moments are held in their order, which a real crystal may have lost at 300 K. Another order, even of nearly the same energy, can halve or double a heavy mass.", "Values are capped at 50 mₑ. A heavier mass is only rough, and the interpolation's noise can make it far too light.", "These masses can depend strongly on the U, and with the same U two codes differed by a quarter in one of our tests. Real carriers in such a crystal may hop as small polarons, which are left out.", "Coordinates of k are in the reciprocal axes of the conventional cell.", "The remaining notes are on the crystal's structure and ground state.", "In our tests on UO₂, CeO₂ and CeF₃, the gap in r²SCAN+U was about 1 to 3 eV too narrow (against the measured gaps in Chen and Kaltsoyannis, J. Phys. Chem. C 126, 11426, 2022; Lukens et al., Chemical Science, 2023; and Itoh et al., Journal of Luminescence, 2009).", "r²SCAN+U can choose the wrong magnetic order, or give one to a crystal that really has none."], "caution": "Some of these results are doubtful; see the notes after them.", "structure": {"cell": {"a": 7.235, "c": 20.157}, "sites": [["Na", "3a", 0, 0, 0], ["Ag", "3a", 0, 0, 0.1876], ["Ag", "3a", 0, 0, 0.6894], ["Ce", "3a", 0, 0, 0.5041], ["Br", "9b", 0.0181, 0.6732, 0.7621], ["Br", "9b", -0.0142, 0.3077, 0.596]], "relaxed_in": "r²SCAN+U (U = 1 eV on Ce)", "starting_structure": "a calculated one from the Alexandria database"}, "values": {"electron_mass_mₑ": "over 50", "electron_masses_by_direction_mₑ": {"in the ab plane": "over 50", "along c": "over 50"}, "electron_density_of_states_mass_mₑ": 31, "effective_density_of_conduction_states_at_300_K_per_cm3": 4.4e+21, "conduction_bottom_at": "near k = (0, 0.03, 0.67)", "distance_to_the_next_conduction_band_of_its_spin_eV": 0.0, "distance_to_the_conduction_bottom_of_the_other_spin_eV": 0.56, "hole_mass_mₑ": "over 50", "hole_masses_by_direction_mₑ": {"in the ab plane": "over 50", "along c": "over 50"}, "hole_density_of_states_mass_mₑ": 25, "effective_density_of_valence_states_at_300_K_per_cm3": 3.2e+21, "valence_top_at": "zone-boundary point k = (0, 0.5, 1)", "distance_to_the_next_valence_band_of_its_spin_eV": 0.0, "distance_to_the_valence_top_of_the_other_spin_eV": 0.09}, "ground_state": {"method": "r²SCAN+U", "program": "dft", "energy_above_hull_meV_per_atom": 22, "magnetic_order": "ferromagnetic", "kind_of_order_is_decided_in_this_method": false}, "notes_on_the_results": {"notes": ["Electrons, whose edge lies at a point near k = (0, 0.03, 0.67): 370 mₑ in the ab plane and 390 along c, with a harmonic mean of 380. Their density-of-states mass, that of one band with both spins which would hold as many carriers as all their valleys do, is 31.4 mₑ. At the edge's own wavevector, the next band of its spin lies 0.03 eV higher. Among the states within 0.1 eV of the edge, that vertical distance falls to zero. The other spin's edge lies about 0.56 eV higher.", "The valence band comes within 0.02 eV of its top at a point near k = (0, 0.03, 0.67) too.", "Holes, whose edge lies at the zone-boundary point k = (0, 0.5, 1): 330 mₑ in the ab plane and 200 along c, with a harmonic mean of 270. Their band comes within 0.02 eV of that edge at a point near k = (0, 0.03, 0.67), where the gap counts as direct. Their density-of-states mass, that of one band with both spins which would hold as many carriers as all their valleys do, is 25.1 mₑ. At the edge's own wavevector, the next band of its spin lies 0.09 eV lower. Among the states within 0.1 eV of the edge, that vertical distance falls to zero. The other spin's edge lies about 0.09 eV lower.", "HSE06 puts the conduction bottom at Γ, so the electrons' masses may differ from these.", "HSE06 puts the valence top at Γ, so the holes' masses may differ from these.", "The conduction band may be cerium's 4f, which r²SCAN misplaces.", "The remaining notes are on the crystal's structure and ground state.", "The crystal's relaxation moved far from the starting structure.", "The magnetic order is undecided, since the lowest states are too close to rank with confidence. The spins lie 7.2 Å or more apart and hardly couple, so they would be paramagnetic at all but the lowest temperatures."], "on_the_method": {"known_error": "We have no test on magnets or on bands as narrow as its electrons' and holes', whose masses depend strongly on the functional and the U, and whose real carriers often hop as small polarons."}}, "run_times": {"this_property": ["r²SCAN+U single point with band energies, 6 runs (10 atoms, 128 k-points, spin-polarised): from 42 s (bands at 36 k-points) to 2.1 min (bands at 320 k-points) on 16 vCPUs (Intel Xeon), summing to 8.7 min.", "BoltzTraP2, band interpolation and Boltzmann transport (10 atoms, 8 bands, 529 irreducible k-points): 5 s on 4 vCPUs (AMD EPYC).", "Together these used 2.3 vCPU-hours."]}}